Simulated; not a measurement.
{"title": "Co-reactant's ligand exchange, on AlN(10-10), with one NH₂ on each top Al and one H on each top N: first AlCl₃ monomer binds at N–H and loses Cl as HCl; and in this step NH₃ replaces the grafted group's Cl with NH₂, releasing HCl", "sort": "co-reactant's ligand exchange", "process": "Steps of this sort occur in a co-reactant's half-cycle of atomic layer deposition. These molecules and this surface are one of many combinations that were calculated for comparison, and need not be a working process.", "equation": "N–AlCl₂* + NH₃ → N–AlCl(NH₂)* + HCl", "notation": "A star marks what is bound to the surface. The atoms before a grafted atom count the surface's hydrogens that its ligands have taken, and it may be bonded to more.", "surface": "AlN(10-10), with one NH₂ on each top Al and one H on each top N, carrying the product of N–H* + AlCl₃ → N–AlCl₂* + HCl. Its Al atom is bonded to one N and two NH₂ of the face's own", "molecules": ["AlCl₃, aluminium trichloride", "NH₃, ammonia", "HCl, hydrogen chloride"], "series": [{"series": "on several surfaces: first AlCl₃ monomer binds at X–H and loses Cl as HCl; and in this step NH₃ replaces the grafted group's Cl with NH₂, releasing HCl", "what_changes": "the surface", "here": "AlN(10-10), with one NH₂ on each top Al and one H on each top N"}, {"series": "on AlN(10-10), with one NH₂ on each top Al and one H on each top N: first AlL₃ binds at N–H and loses L as HL; and in this step NH₃ replaces the grafted group's L with NH₂, releasing HL", "what_changes": "the ligand L", "here": "Cl"}, {"series": "on AlN(10-10), with one NH₂ on each top Al and one H on each top N: first AlCl₃ monomer binds at N–H and loses Cl as HCl; and in this step HY replaces the grafted group's Cl with Y, releasing HCl", "what_changes": "the molecule HY", "here": "NH₃"}, {"series": "on AlN(10-10), with one NH₂ on each top Al and one H on each top N: first AlCl₃ monomer binds at N–H and loses Cl as HCl; and in this step NH₃ replaces the grafted group's Cl with NH₂, releasing HCl, with or without a helper, whose own adsorption counts in energies from the gas", "what_changes": "the helping molecule", "here": "none"}], "method": {"slab": "The slab was cut from the bulk crystal, with 4 bilayers and the same ending on its back. That and the lowest 2 bilayers are held. The best arrangements from annealing with the learned potential PET-MAD-S were at most 0.01 eV lower in DFT. The cell has r²SCAN+rVV10's own lattice constants. For this record DFT relaxed all but the 72 held atoms of the slab's 146 (Al₄₉N₆₀H₃₅Cl₂), in a periodic cell of 10.56 by 9.95 Å at 118° (0.93 nm²) that is 30 Å high.", "dft": "Plane-wave PAW DFT in our DFT code, with a cutoff of 510 eV (around which the plane waves fade out), the Γ point alone, Gaussian smearing of 0.01 eV and a dipole correction. Each gas is one molecule in a box, at the same cutoff. Structures were converged on r²SCAN+rVV10's own forces, to 0.03 eV/Å unless a doubt says otherwise, by our optimiser, in which a learned potential only chooses the next point. Each energy is then a single point with a search for lower electronic states, magnetic ones included. The values in HSE06-D3(BJ), rev-vdW-DF2, RPBE and ωB97M-V are such single points on r²SCAN+rVV10's structures, and not those methods' own minima or saddles. RPBE has no dispersion term, so can put a state that dispersion binds, as it does a large adsorbed molecule, far too high.", "search": "Paths were searched with the potential PET-MAD (PET-MAD-S 1.6, learned from r²SCAN without spin), with D3(BJ) added. From 6 choices of reacting atoms it relaxed 206 poses with the bonds half made, tried to climb from 20 of them to saddles, and drove the bonds from 20 other starts, and found 21 paths, repeats included. The choices were of these sorts: at the grafted Al, with the molecule's hydrogen going straight to the Cl; at the grafted Al, with the proton brought to an NH₂ bonded to one Al. A second learned potential made 130 further searches for saddles and relaxed 200 poses of the adsorbed gas. 4 of the lowest paths were then tried in DFT. The record gives one that runs downhill from the gas if there is one, and otherwise the lowest, preferring those without side reactions. Each saddle has a negative curvature in DFT, and was followed down on both sides. A lower path, or another reaction altogether, may exist. Any barrier between the gas and the path's start wasn't searched for in DFT.", "zero_point_terms": "They are harmonic, from the vibrations of 18 atoms at and around the reacting bonds, with all the others held. Each is for r²SCAN+rVV10's own states, and needn't suit a method whose value is between others.", "warnings": "The optimiser's points go through the program's interface for dynamics, which can warn of a trajectory's energy whenever the search jumps to an unrelated structure. A real change of electronic state at a given structure shows against its single point, and is then listed as a doubt."}, "known_errors": ["This sort of step missed our check against measurements. Against 4 measured apparent activation energies, of silanes with silica's OH and of water with Al–CH₃, with zero-point terms added, r²SCAN+rVV10 was off by 0.27 eV on average (31% of their mean size), and too low in 2. On the same structures the error was 0.26 eV (30%) in HSE06-D3(BJ), 0.28 eV (33%) in rev-vdW-DF2, 0.48 eV (56%) in RPBE. Of 5 differences over 0.3 eV between those cases, r²SCAN+rVV10 had the right sign in 3, and was off by 0.45 eV (55%) on average. One reference was measured in supercritical CO₂, and one is our slope through two measured rates. No barrier of a metal precursor, or on a nitride, was checked. As a rough test of energies, one molecule's ligand exchanges in r²SCAN+rVV10 released this share of a whole cycle's measured heat, which includes the film's condensation: 72% for Al₂O₃.", "In 97 random steps of this kind, searched with one potential, a second search with twice the tries found a path more than 0.1 eV lower, or one with no barrier, in 16, where barriers averaged 0.9 eV. Three slower ones hadn't ended, and neither search can find a mechanism that wasn't among its routes.", "On our structures, mostly of non-metals, VASP's single points repeated 133 of r²SCAN+rVV10's barriers to 0.008 eV on average (1% of their mean size), and 159 reaction energies to 0.012 eV (1%). A finer k-mesh moved such values by under 0.01 eV on average (under 1%), and by 0.17 eV at most.", "Energies are electronic ones, extrapolated to no smearing, with no zero-point, thermal or entropy terms and no spin–orbit coupling. They hold for this slab and coverage, and the slab's size wasn't varied for this case."], "doubts": ["Some of these results are doubtful; see the notes after them."], "reacting_bonds": {"site_and_mechanism": "at the grafted Al, with the proton brought to an NH₂ bonded to one Al (as the search began, since a pair that it drew together doesn't meet on the path)", "bonds_to_form": ["Al144–N147"], "bonds_to_break": ["N147–H148", "Al144–Cl145"], "pairs_that_the_search_drew_together": ["H148–Cl145", "H148–N100"]}, "outcome": "Two saddles were found on the path. The path's largest rise is from the adsorbed complex to the products apart.", "values": [{"quantity": "barrier", "definition": "The energy of saddle 1 less that of the adsorbed complex. It's the path's largest rise from a minimum to a later saddle. The path itself starts 0.81 eV above the latter, and no barrier between those two was calculated.", "eV": {"r²SCAN+rVV10": 0.87, "HSE06-D3(BJ)": 0.91, "rev-vdW-DF2": 0.81, "RPBE": 0.85, "ωB97M-V": 0.89}, "agreement": "The slab's 4 methods with dispersion span 0.10 eV, or 11% of r²SCAN+rVV10's value.", "zero_point_term_to_add_eV": {"r²SCAN+rVV10": 0.03}}, {"quantity": "saddle's energy from the gas", "definition": "The energy of saddle 1 less that of the reactants apart. It's negative where the saddle lies below the gas's level.", "eV": {"r²SCAN+rVV10": 0.35, "HSE06-D3(BJ)": 0.39, "rev-vdW-DF2": 0.36, "RPBE": 0.87, "ωB97M-V": 0.39}, "agreement": "The slab's 4 methods with dispersion agree on the sign, and span 0.04 eV, or 11% of r²SCAN+rVV10's value. RPBE, without dispersion, has the same sign as r²SCAN+rVV10.", "zero_point_term_to_add_eV": {"r²SCAN+rVV10": 0.13}}, {"quantity": "reverse barrier, out of an earlier well", "definition": "The energy of saddle 1 less that of intermediate 2. It's the largest such rise on the way back from the path's end. Intermediate 2 comes before the step's own change is complete, and from the path's end back to it the largest rise is only 0.03 eV in r²SCAN+rVV10.", "eV": {"r²SCAN+rVV10": 0.78, "HSE06-D3(BJ)": 0.78, "rev-vdW-DF2": 0.69, "RPBE": 0.61, "ωB97M-V": 0.74}, "agreement": "The slab's 4 methods with dispersion span 0.09 eV, or 12% of r²SCAN+rVV10's value.", "zero_point_term_to_add_eV": {"r²SCAN+rVV10": 0.0}}, {"quantity": "largest rise", "definition": "Each method's own largest rise from one state to a later one, between the reactants and the products, among the states that it calculated. In r²SCAN+rVV10 it's from the adsorbed complex to the products apart.", "eV": {"r²SCAN+rVV10": 1.57, "HSE06-D3(BJ)": 1.64, "rev-vdW-DF2": 1.46, "RPBE": 1.03, "ωB97M-V": 1.53}, "agreement": "The slab's 4 methods with dispersion span 0.18 eV, or 11% of r²SCAN+rVV10's value.", "zero_point_term_to_add_eV": {"r²SCAN+rVV10": -0.16}}, {"quantity": "adsorption energy", "definition": "The energy of the adsorbed complex less that of the reactants apart. It's negative where the gas binds, before it reacts. Only places near the reacting sites were searched.", "eV": {"r²SCAN+rVV10": -0.52, "HSE06-D3(BJ)": -0.52, "rev-vdW-DF2": -0.45, "RPBE": 0.01, "ωB97M-V": -0.5}, "agreement": "The slab's 4 methods with dispersion agree on the sign, and span 0.07 eV, or 13% of r²SCAN+rVV10's value.", "zero_point_term_to_add_eV": {"r²SCAN+rVV10": 0.09}}, {"quantity": "reaction energy", "definition": "The energy of the products apart less that of the reactants apart. It's negative where the step releases energy. The surface after was relaxed from this path's end, and may not be in its lowest form.", "eV": {"r²SCAN+rVV10": 1.05, "HSE06-D3(BJ)": 1.11, "rev-vdW-DF2": 1.01, "RPBE": 1.03, "ωB97M-V": 1.04}, "agreement": "The slab's 4 methods with dispersion agree on the sign, and span 0.10 eV, or 10% of r²SCAN+rVV10's value. RPBE, without dispersion, has the same sign as r²SCAN+rVV10.", "zero_point_term_to_add_eV": {"r²SCAN+rVV10": -0.07}}, {"quantity": "reaction energy before anything leaves", "definition": "The energy of the path's end less that of the reactants apart. At the path's end the acid is a salt, with its proton on N100, 2.9 Å from the halide.", "eV": {"r²SCAN+rVV10": -0.18, "HSE06-D3(BJ)": -0.16, "rev-vdW-DF2": -0.11, "RPBE": 0.54, "ωB97M-V": -0.03}, "agreement": "The slab's 4 methods with dispersion agree on the sign, and span 0.15 eV, or 83% of r²SCAN+rVV10's value. RPBE, without dispersion, has the opposite sign to r²SCAN+rVV10.", "zero_point_term_to_add_eV": {"r²SCAN+rVV10": 0.09}}, {"quantity": "desorption energy of what leaves", "definition": "The energy of the products apart less that of the path's end. It includes the surface's relaxation afterwards, and no barrier to it was searched for. At the path's end the acid is a salt, with its proton on N100, 2.9 Å from the halide.", "eV": {"HSE06-D3(BJ)": 1.27, "rev-vdW-DF2": 1.12, "RPBE": 0.49, "ωB97M-V": 1.07}, "zero_point_term_to_add_eV": {"r²SCAN+rVV10": -0.16}}], "rate_constants": {"about": "log₁₀ of rates in s⁻¹ over one saddle at one site, by harmonic transition-state theory. Each takes its method's energies, and r²SCAN+rVV10's quantum vibrations of the atoms that the zero-point terms cover, with those under 50 cm⁻¹ raised to that. The spread is that of the methods with dispersion. It isn't the whole error, since tunnelling, other paths, anharmonic motion and the other atoms' entropy are left out. None is given where a barrier is too low for the theory, or from a molecule that the method binds by under 3kT. They haven't been checked against measurements, and aren't rates of growth or etching.", "tables": [{"of": "From the gas over saddle 1. It's for a free site and an ideal gas at 1 Torr, and holds while adsorbed molecules mostly desorb again. None is given where they would mostly fill the site. The products lie above this saddle, so the whole step can be far slower.", "rates": [{"celsius": 100, "log10_per_second": {"r²SCAN+rVV10": -4.4, "HSE06-D3(BJ)": -4.9, "rev-vdW-DF2": -4.5, "RPBE": -11.4, "ωB97M-V": -4.9}, "spread_in_decades": 0.5}, {"celsius": 200, "log10_per_second": {"r²SCAN+rVV10": -3.1, "HSE06-D3(BJ)": -3.5, "rev-vdW-DF2": -3.2, "RPBE": -8.6, "ωB97M-V": -3.5}, "spread_in_decades": 0.4}, {"celsius": 300, "log10_per_second": {"r²SCAN+rVV10": -2.3, "HSE06-D3(BJ)": -2.6, "rev-vdW-DF2": -2.3, "RPBE": -6.8, "ωB97M-V": -2.6}, "spread_in_decades": 0.3}, {"celsius": 400, "log10_per_second": {"r²SCAN+rVV10": -1.7, "HSE06-D3(BJ)": -1.9, "rev-vdW-DF2": -1.7, "RPBE": -5.5, "ωB97M-V": -1.9}, "spread_in_decades": 0.2}]}, {"of": "From the adsorbed complex over saddle 1. The molecule can desorb instead, so this doesn't rank gases by how readily they react. The products lie above this saddle, so the whole step can be far slower.", "rates": [{"celsius": 100, "log10_per_second": {"r²SCAN+rVV10": -0.1, "HSE06-D3(BJ)": -0.6, "rev-vdW-DF2": 0.7, "RPBE": null, "ωB97M-V": -0.3}, "spread_in_decades": 1.3}, {"celsius": 200, "log10_per_second": {"r²SCAN+rVV10": 2.4, "HSE06-D3(BJ)": 2.0, "rev-vdW-DF2": 3.1, "RPBE": null, "ωB97M-V": 2.3}, "spread_in_decades": 1.1}, {"celsius": 300, "log10_per_second": {"r²SCAN+rVV10": 4.0, "HSE06-D3(BJ)": 3.7, "rev-vdW-DF2": 4.6, "RPBE": null, "ωB97M-V": 3.9}, "spread_in_decades": 0.9}, {"celsius": 400, "log10_per_second": {"r²SCAN+rVV10": 5.2, "HSE06-D3(BJ)": 4.9, "rev-vdW-DF2": 5.6, "RPBE": null, "ωB97M-V": 5.1}, "spread_in_decades": 0.7}]}, {"of": "Backwards from intermediate 2 over saddle 1.", "rates": [{"celsius": 100, "log10_per_second": {"r²SCAN+rVV10": 2.0, "HSE06-D3(BJ)": 2.1, "rev-vdW-DF2": 3.3, "RPBE": 4.3, "ωB97M-V": 2.7}, "spread_in_decades": 1.3}, {"celsius": 200, "log10_per_second": {"r²SCAN+rVV10": 4.3, "HSE06-D3(BJ)": 4.3, "rev-vdW-DF2": 5.3, "RPBE": 6.1, "ωB97M-V": 4.8}, "spread_in_decades": 1.0}, {"celsius": 300, "log10_per_second": {"r²SCAN+rVV10": 5.8, "HSE06-D3(BJ)": 5.8, "rev-vdW-DF2": 6.6, "RPBE": 7.3, "ωB97M-V": 6.2}, "spread_in_decades": 0.8}, {"celsius": 400, "log10_per_second": {"r²SCAN+rVV10": 6.9, "HSE06-D3(BJ)": 6.9, "rev-vdW-DF2": 7.6, "RPBE": 8.2, "ωB97M-V": 7.2}, "spread_in_decades": 0.7}]}]}, "notes": ["Where two minima follow each other on the path, the saddle between them wasn't located. They can differ in conformation or in bonding.", "A separate search over sites and conformers found no product of this equation alone that lies more than 0.05 eV below this path's."], "states": {"about": "All of these are r²SCAN+rVV10's, unless a key names another method. An atom's number is its place in the cell, and a bonded neighbour is any atom within about 1.3 times the sum of the covalent radii, which at a saddle can be a mere contact. Energies count from the surface before the step, with any arriving gas far away. An imaginary wavenumber is from DFT's curvature along a direction that the optimiser's model gave, so its size is a lower limit. Stiff vibrations are the harmonic ones above 1300 cm⁻¹, of the atoms around the reacting bonds alone. A slab's gap and edges are those of the whole thin slab at its k-points, surface states and underside included, so they aren't the material's own. Where a molecule has no bound empty level, its LUMO is a state of its box. The dipole is the whole cell's, and is positive where its positive end is on top.", "in_order": [{"state": "the surface before the step", "is": "a minimum", "lengths_Å": {"Al144–Cl145": 2.21}, "bonded_neighbours_Å": {"N100": "H102 1.01, H101 1.01, Al86 1.81", "Al144": "N93 1.93, N106 2.04, N103 2.14, Cl145 2.21, Cl146 2.21", "Cl145": "Al144 2.21"}, "bader_charges_e": {"N100": -1.57, "Al144": 2.5, "Cl145": -0.83}, "gap_eV": {"r²SCAN+rVV10": 4.02, "HSE06-D3(BJ)": 4.78}, "band_edges_from_the_vacuum_eV": {"r²SCAN+rVV10": {"highest_filled": -6.17, "lowest_empty": -2.15}, "HSE06-D3(BJ)": {"highest_filled": -6.84, "lowest_empty": -2.06}}, "dipole_e_Å": -0.55}, {"state": "the arriving gas", "is": "a molecule of NH₃", "lengths_Å": {"N147–H148": 1.01}, "stiff_vibrations_per_cm": [1669, 1671, 3472, 3592, 3593], "bonded_neighbours_Å": {"N147": "H149 1.01, H148 1.01, H150 1.01", "H148": "N147 1.01"}, "bader_charges_e": {"N147": -1.05, "H148": 0.35}, "homo_lumo_gap_eV": {"r²SCAN+rVV10": 6.23, "HSE06-D3(BJ)": 6.76}}, {"state": "the adsorbed complex", "is": "a minimum off the path, the lowest that was found with the gas whole, which may lie at another site", "energy_eV": -0.52, "lengths_Å": {"N147–H148": 1.02, "N147–H117": 2.12, "H148–N97": 2.21}, "bonded_neighbours_Å": {"N97": "H98 1.02, H99 1.02, Al85 1.84", "H117": "N94 1.04", "N147": "H150 1.01, H149 1.02, H148 1.02", "H148": "N147 1.02"}, "bader_charges_e": {"N97": -1.56, "H117": 0.43, "N147": -1.14, "H148": 0.39, "sum over the atoms from the gas": -0.01}, "gap_eV": {"r²SCAN+rVV10": 4.11, "HSE06-D3(BJ)": 4.87}, "dipole_e_Å": -0.44}, {"state": "the path's start", "is": "a minimum", "energy_eV": 0.3, "lengths_Å": {"Al144–N147": 2.19, "N147–H148": 1.01, "Al144–Cl145": 2.4, "H148–Cl145": 2.49, "H148–N100": 3.93}}, {"state": "saddle 1", "is": "a saddle", "energy_eV": 0.35, "lengths_Å": {"Al144–N147": 2.1, "N147–H148": 1.02, "Al144–Cl145": 2.88, "H148–Cl145": 2.31, "H148–N100": 3.73}, "angles_deg": {"H148–N147–Al144": 112, "Cl145–Al144–N147": 66}, "imaginary_wavenumber_per_cm": 86, "bonded_neighbours_Å": {"N100": "H102 1.01, H101 1.01, Al86 1.82", "Al144": "N93 2.00, N106 2.00, N103 2.05, N147 2.10, Cl146 2.34", "Cl145": "none", "N147": "H150 1.01, H149 1.02, H148 1.02, Al144 2.10", "H148": "N147 1.02"}, "bader_charges_e": {"N100": -1.56, "Al144": 2.51, "Cl145": -0.79, "N147": -1.22, "H148": 0.42}, "gap_eV": {"r²SCAN+rVV10": 4.07, "HSE06-D3(BJ)": 4.82}, "dipole_e_Å": 0.06}, {"state": "intermediate 1", "is": "a minimum", "energy_eV": -0.41, "lengths_Å": {"Al144–N147": 1.98, "N147–H148": 1.05, "Al144–Cl145": 4.58, "H148–Cl145": 2.03, "H148–N100": 2.98}}, {"state": "intermediate 2", "is": "a minimum", "energy_eV": -0.43, "lengths_Å": {"Al144–N147": 1.95, "N147–H148": 1.02, "Al144–Cl145": 4.84, "H148–Cl145": 2.53, "H148–N100": 2.39}, "bonded_neighbours_Å": {"N100": "H101 1.02, H102 1.02, Al86 1.83", "Al144": "N93 1.93, N147 1.95, N106 2.03, N103 2.10, Cl146 2.21", "Cl145": "none", "N147": "H150 1.02, H148 1.02, H149 1.04, Al144 1.95", "H148": "N147 1.02"}, "bader_charges_e": {"N100": -1.56, "Al144": 2.51, "Cl145": -0.79, "N147": -1.34, "H148": 0.44}, "gap_eV": {"r²SCAN+rVV10": 3.71, "HSE06-D3(BJ)": 4.47}, "dipole_e_Å": -0.54}, {"state": "saddle 2", "is": "a saddle", "energy_eV": -0.15, "lengths_Å": {"Al144–N147": 1.88, "N147–H148": 1.39, "Al144–Cl145": 4.89, "H148–Cl145": 2.97, "H148–N100": 1.24}, "angles_deg": {"H148–N147–Al144": 112, "Cl145–Al144–N147": 18}, "imaginary_wavenumber_per_cm": 718, "bonded_neighbours_Å": {"N100": "H101 1.02, H102 1.03, H148 1.24, Al86 1.90", "Al144": "N147 1.88, N93 1.94, N106 2.08, N103 2.13, Cl146 2.22", "Cl145": "none", "N147": "H150 1.02, H149 1.02, Al144 1.88", "H148": "N100 1.24"}, "bader_charges_e": {"N100": -1.46, "Al144": 2.51, "Cl145": -0.79, "N147": -1.47, "H148": 0.5}, "gap_eV": {"r²SCAN+rVV10": 3.77, "HSE06-D3(BJ)": 4.5}, "dipole_e_Å": -0.68}, {"state": "the path's end", "is": "a minimum", "energy_eV": -0.18, "lengths_Å": {"Al144–N147": 1.84, "N147–H148": 1.71, "Al144–Cl145": 4.9, "H148–Cl145": 2.94, "H148–N100": 1.08}, "bonded_neighbours_Å": {"N100": "H101 1.02, H102 1.04, H148 1.08, Al86 1.92", "Al144": "N147 1.84, N93 1.95, N106 2.09, N103 2.15, Cl146 2.23", "Cl145": "none", "N147": "H149 1.02, H150 1.02, Al144 1.84", "H148": "N100 1.08"}, "bader_charges_e": {"N100": -1.43, "Al144": 2.51, "Cl145": -0.79, "N147": -1.51, "H148": 0.5}, "gap_eV": {"r²SCAN+rVV10": 3.74, "HSE06-D3(BJ)": 4.45}, "dipole_e_Å": -0.73}, {"state": "the surface after the step", "is": "a minimum", "lengths_Å": {"Al144–N147": 1.85}, "bonded_neighbours_Å": {"N100": "H101 1.01, H102 1.01, Al86 1.82", "Al144": "N147 1.85, N93 1.95, N106 2.06, N103 2.18, Cl146 2.24", "N147": "H149 1.01, H150 1.01, Al144 1.85"}, "bader_charges_e": {"N100": -1.55, "Al144": 2.51, "N147": -1.48}, "gap_eV": {"r²SCAN+rVV10": 4.06, "HSE06-D3(BJ)": 4.84}, "band_edges_from_the_vacuum_eV": {"r²SCAN+rVV10": {"highest_filled": -5.7, "lowest_empty": -1.64}, "HSE06-D3(BJ)": {"highest_filled": -6.38, "lowest_empty": -1.54}}, "dipole_e_Å": -0.29}, {"state": "the leaving gas", "is": "a molecule of HCl", "lengths_Å": {"H148–Cl145": 1.28}, "stiff_vibrations_per_cm": [2972], "bonded_neighbours_Å": {"Cl145": "H148 1.28", "H148": "Cl145 1.28"}, "bader_charges_e": {"Cl145": -0.29, "H148": 0.29}, "homo_lumo_gap_eV": {"r²SCAN+rVV10": 7.77, "HSE06-D3(BJ)": 8.29}}]}, "structures": {"about": "Positions in Å of the reacting groups and the atoms that hold them, with the vacuum along +z. The slab is periodic in its plane, so two bonded atoms may be printed a cell apart. The minima and saddles are r²SCAN+rVV10's.", "the path's start": "Al86 0.19 2.97 17.53; N93 4.36 1.73 17.56; N100 0.36 2.94 19.34; H101 -0.42 3.33 19.85; H102 0.74 2.19 19.89; N103 5.24 0.07 19.45; N106 3.32 3.67 19.34; Al144 4.26 1.91 19.58; Cl145 2.33 0.68 20.32; Cl146 6.37 2.83 20.32; N147 4.10 2.22 21.74; H148 3.13 2.29 22.04; H149 4.50 1.41 22.22; H150 4.63 3.03 22.05", "saddle 1": "Al86 0.19 2.97 17.53; N93 4.36 1.72 17.55; N100 0.37 2.96 19.34; H101 -0.40 3.39 19.85; H102 0.69 2.17 19.88; N103 5.12 0.04 19.45; N106 3.28 3.63 19.32; Al144 4.28 1.91 19.54; Cl145 1.95 0.50 20.46; Cl146 6.31 2.79 20.33; N147 3.97 2.03 21.61; H148 2.98 2.04 21.84; H149 4.35 1.20 22.06; H150 4.46 2.83 22.00", "saddle 2": "Al86 0.19 2.92 17.51; N93 4.37 1.71 17.48; N100 0.47 2.56 19.36; H101 0.32 3.39 19.92; H102 -0.24 1.90 19.69; N103 5.25 0.01 19.34; N106 3.41 3.78 19.24; Al144 4.21 1.86 19.41; Cl145 0.05 -0.46 20.51; Cl146 5.66 2.60 20.93; N147 2.62 1.35 20.27; H148 1.51 2.02 19.77; H149 2.27 0.40 20.36; H150 2.66 1.68 21.24", "the path's end": "Al86 0.18 2.93 17.48; N93 4.38 1.70 17.49; N100 0.37 2.59 19.36; H101 0.26 3.44 19.91; H102 -0.44 2.00 19.64; N103 5.29 -0.02 19.33; N106 3.40 3.77 19.25; Al144 4.21 1.84 19.42; Cl145 0.02 -0.48 20.48; Cl146 5.70 2.60 20.90; N147 2.67 1.30 20.27; H148 1.25 2.08 19.72; H149 2.32 0.35 20.36; H150 2.64 1.65 21.23"}, "notes_on_the_results": {"doubts": ["The path's start lies 0.81 eV above the adsorbed complex. No path up to it was converged, so a higher saddle may lie there. Or a much easier way may start from that complex."]}, "run_times": ["search for the lowest product with the learned potential PET-MAD and D3(BJ), 2 runs (148 to 150 atoms): 445 to 744 s each on 16 vCPUs (AMD EPYC).", "first guesses at the step's saddles with the learned potential PET-MAD and D3(BJ), 2 runs (148 to 150 atoms): 344 to 669 s each on 16 vCPUs (AMD EPYC, Intel Xeon).", "relaxations with a learned potential, and not DFT, 3 runs (146 to 150 atoms): 16 to 38 s each on one shared H100.", "checks of the proposed structures with the learned potential PET-MAD and D3(BJ), 3 runs (148 to 150 atoms): 25 to 184 s each on 8 vCPUs (AMD EPYC, Intel Xeon).", "r²SCAN+rVV10 relaxation in our DFT code, with the learned potential PET-MAD choosing the steps, 14 runs (144 to 150 atoms): 28 to 126 s each on 16 vCPUs (AMD EPYC).", "r²SCAN+rVV10 single point in our DFT code, with a search for lower electronic states, 20 runs (144 to 150 atoms): 31 to 67 s each on 16 vCPUs (AMD EPYC).", "r²SCAN+rVV10 relaxation of a molecule in our DFT code, with the learned potential PET-MAD choosing the steps, 3 runs (2 to 4 atoms): 14 to 22 s each on 8 vCPUs (AMD EPYC).", "r²SCAN+rVV10 single point of a molecule in our DFT code, with a search for lower electronic states, 3 runs (2 to 4 atoms): 14 to 20 s each on 8 vCPUs (AMD EPYC).", "search for the step's paths with the learned potential PET-MAD and D3(BJ) (150 atoms): 4,360 s on 16 vCPUs (Intel Xeon).", "searches for saddles and their ends with a learned potential, and not DFT, 3 runs (150 atoms): 12 to 442 s each on one shared H100.", "turning groups about their bonds, with no energies: 3 s on 4 vCPUs (AMD EPYC).", "r²SCAN+rVV10 search for saddles and their ends in our DFT code, with the learned potential PET-MAD choosing the steps (150 atoms): 774 s on 16 vCPUs (AMD EPYC).", "rev-vdW-DF2 single point of a molecule in our DFT code, with a search for lower electronic states, 2 runs (2 to 4 atoms): 11 to 15 s each on 8 vCPUs (AMD EPYC).", "RPBE single point of a molecule in our DFT code, with a search for lower electronic states, 2 runs (2 to 4 atoms): 7 to 10 s each on 8 vCPUs (AMD EPYC).", "HSE06-D3(BJ) single point of a molecule in our DFT code, with a search for lower electronic states, 2 runs (2 to 4 atoms): 15 to 16 s each on 8 vCPUs (AMD EPYC).", "ωB97M-V single point of a molecule in our DFT code, with a search for lower electronic states, 2 runs (2 to 4 atoms): 38 to 49 s each on 8 vCPUs (AMD EPYC).", "rev-vdW-DF2 single point in our DFT code, with a search for lower electronic states, 2 runs (146 to 150 atoms): 35 to 43 s each on 16 vCPUs (AMD EPYC).", "RPBE single point in our DFT code, with a search for lower electronic states, 2 runs (146 to 150 atoms): 19 to 34 s each on 16 vCPUs (AMD EPYC).", "HSE06-D3(BJ) single point in our DFT code, with a search for lower electronic states, 2 runs (146 to 150 atoms): 11 to 18 s each on one H200.", "ωB97M-V single point in our DFT code, with a search for lower electronic states, 2 runs (146 to 150 atoms): 21 to 22 s each on one H200.", "rev-vdW-DF2 single points on 5 structures in our DFT code, with a search for lower electronic states (150 atoms): 150 s on 16 vCPUs (AMD EPYC).", "RPBE single points on 5 structures in our DFT code, with a search for lower electronic states (150 atoms): 115 s on 16 vCPUs (AMD EPYC).", "HSE06-D3(BJ) single points on 5 structures in our DFT code, with a search for lower electronic states (150 atoms): 51 s on one H200.", "ωB97M-V single points on 5 structures in our DFT code, with a search for lower electronic states (150 atoms): 115 s on one H200.", "r²SCAN+rVV10 force constants by finite differences in our DFT code, 7 runs (146 to 150 atoms): 496 to 764 s each on 16 vCPUs (AMD EPYC, Intel Xeon).", "r²SCAN+rVV10 force constants by finite differences in our DFT code, 2 runs (2 to 4 atoms): 29 to 47 s each on 8 vCPUs (AMD EPYC)."]}